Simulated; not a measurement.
{"formula": "ScZr2Sn", "space_group": "P4/mmm", "property": "electric field gradients and quadrupole couplings", "method": {"name": "r²SCAN", "program": "dft", "known_error": "In our tests on 74 crystals, none a known magnet or with a U, 83 quadrupole couplings lay typically 10% from the measured ones, but small ones can be far off, and in four salts with nearly degenerate d orbitals Fe's Mössbauer splittings were mostly 1.6 to 3 times too large."}, "notes": ["The gradients are for atoms at rest. Vzz is the tensor's principal value of largest size. A coupling is the size of eQVzz/h, for the isotope's tabulated quadrupole moment Q (Stone, IAEA, INDC(NDS)-0833, 2021).", "Spin–orbit coupling is left out, which can move the gradients at and beside Sn. In our tests it moved some heavy elements' by next to nothing, and Bi's in Bi₂Se₃ by over half.", "The gradients are those of the magnetic state, whose order, uneven filling of the orbitals or slight distortion can give a site a gradient or an asymmetry that the structure's symmetry forbids. Where it makes a site's atoms differ, the largest is given. An NQR line leaves out the hyperfine field of that order, which would split it."], "caution": "Some of these results are doubtful; see the notes after them.", "values": {"sites": {"Sc": {"Vzz_1e21_V_per_m2": -3.26, "asymmetry": 0.0, "Vzz_axis": "along c", "isotope": "45Sc", "quadrupole_coupling_size_MHz": 17.3, "highest_NQR_line_MHz": 3.71}, "Zr": {"Vzz_1e21_V_per_m2": -4.62, "asymmetry": 0.5, "isotope": "91Zr", "quadrupole_coupling_size_MHz": 19.7, "highest_NQR_line_MHz": 5.64}, "Sn": {"Vzz_1e21_V_per_m2": -1.25, "asymmetry": 0.0}}}, "structure": {"cell": {"a": 4.432, "c": 4.549}, "sites": [["Sc", "1a", 0, 0, 0], ["Zr", "2e", 0, 0.5, 0.5], ["Sn", "1c", 0.5, 0.5, 0]], "relaxed_in": "r²SCAN", "starting_structure": "a calculated one from the Alexandria database"}, "ground_state": {"method": "r²SCAN", "program": "dft", "energy_above_hull_meV_per_atom": 72, "magnetic_order": "antiferromagnetic", "kind_of_order_is_decided_in_this_method": false}, "notes_on_the_results": {"notes": ["At Zr and Sn, a coarser mesh of k-points may change the gradient by up to a quarter, or by 0.04 × 10²¹ V/m² where it is small.", "The remaining notes are on the crystal's structure and ground state.", "Another structure of this formula, one from Alexandria in space group Cmcm, lies 62 meV per atom below the crystal.", "The magnetic order is undecided, since the lowest states are too close to rank with confidence. DFT often gives a metal weak moments that the real one lacks, so this one's may not be real."]}, "run_times": {"this_property": ["r²SCAN single point with electric field gradients, 2 runs (8 atoms, spin-polarised): 19 s (980 k-points) and 53 s (2,250 k-points) on 16 vCPUs (Intel Xeon)."]}}